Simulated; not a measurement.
{"material": "amorphous SiO₂/largely crystalline HfO₂ with an oxide layer of 75% W and 25% Pb", "family": "dipole layers between amorphous silica and largely crystalline hafnia", "design": {"dopant": "Pb", "codopant": "W", "share": 75}, "added_cations_1e14_per_cm2": {"Pb": 1.81, "W": 5.44}, "method": "Learned potentials made this structure. NEP89 quenched the two films, and PET-MAD relaxed them, and then, with every mass set to 25 u, melted the middle of the stack at 5000 K, held it at 3200 K for 4.5 ps, cooled it to 1400 K in 9 ps and then to 100 K, and relaxed it. r²SCAN at 500 eV (PAW, Γ point, dipole correction) then relaxed it for up to 12 steps, towards 0.12 eV/Å. Atoms tagged 0 stayed where the potentials put them, and those tagged 2 moved as one body. The undoped stacks' and crystalline oxides' values were calculated beforehand in the DFT code, with the same PAW files. A threshold shift is the vacuum step of a blank, which is the same stack with a layer of HfO₂, less this stack's.", "check_against_measurements": "This method missed its check: for six elements, differences between mean shifts were 0.32 V off, where 0.25 was allowed and predicting no change gives 0.44. That supports a large change's direction, and not its size. The other quantities are unchecked. No measured shift was compared for Pb. No measured shift was compared for W.", "limits": "There is no silicon channel, gate metal or fixed charge, and the layer was put at the interface by hand. The potentials have no explicit long-range electrostatics. PET-MAD's energies favour large dipoles more than r²SCAN's do, so it probably exaggerates differences between layers. The slab's free faces can set its gap. The melt's height is fixed by an assumed volume for each oxide, which the added thickness mostly repeats.", "note": "This is one small glass. Its step scatters from glass to glass by 0.6 to 1.2 V, depending on the layer, so only the mean of many is a prediction. A state's shares are as the DFT code divides it among the atoms, and another division would give other shares.", "zero_of_the_shifts": "The blank only adds HfO₂ to HfO₂, which should shift nothing, yet its vacuum step lies 0.26 ± 0.05 V from that of the stack with no layer, for an unknown cause. So the zero of these shifts is unsure by about that much, and those from the blank were mostly more negative than the measured ones.", "threshold_shift_of_all_cells_V": {"mean": -0.523, "standard_error": 0.065, "cells": 128, "mean_from_the_stack_with_no_layer": -0.258}, "r2SCAN": {"vacuum_step_hafnia_less_silica_eV": -1.07, "slab_gap_eV": 3.037, "highest_filled_state_shares": {"O": 0.94, "Si": 0.0, "Hf": 0.05, "W": 0.0, "Pb": 0.01}, "lowest_empty_state_shares": {"O": 0.38, "Si": 0.0, "Hf": 0.06, "W": 0.56, "Pb": 0.01}, "threshold_shift_V": -0.759, "largest_force_left_eV_per_angstrom": 0.041, "dopants": {"Pb": {"effective_coordination_number": 6.01, "oxygen_bond_angstrom": 2.551, "share_of_its_oxygens_on_Si": 0.0, "share_of_its_oxygens_on_Hf": 0.64}, "W": {"effective_coordination_number": 4.46, "oxygen_bond_angstrom": 1.826, "share_of_its_oxygens_on_Si": 0.15, "share_of_its_oxygens_on_Hf": 0.46}}, "Si_O_Si_bridges": 46, "oxygens_on_one_Si": 4, "O_O_bonds": 0}, "structure_from_the_learned_potentials": {"cell_angstrom": [10.5, 10.5, 30.0], "elements": "O O Si O O Si O O O O Si Si O Si O O Si Si Si O Si O O O Si Si O O O O Si Si O O O O Si O O O O O Si O Si Si O Si O O O O Si O O O O O O O O Si O Si Si Si O O Si O O O O O Hf O O O O O O Hf Hf Hf Hf O Hf Hf O O O O O O O Hf O Hf O O O O O O Hf O Hf Hf O O Hf O Hf O O O O O Hf Hf Hf O O Hf O O O Hf O O O Hf Hf O O Hf O O O O Hf Hf O O W O W O O W O W Pb O W O O O O O O O O Pb O W O O O O O O", "tags": "1001110011011110011100101001010001101000000101000011000101100111111101012112212121111221111122222121122112221122212211111111222211122122121122221111111111111111111111111111", "positions_angstrom": [[10.059, 5.39, 10.017], [4.109, 6.675, 7.163], [1.584, 4.051, 7.686], [9.231, 9.645, 11.836], [7.369, 5.984, 10.6], [0.751, 4.346, 10.464], [2.352, 7.379, 5.41], [8.678, 5.124, 7.303], [3.804, 2.061, 9.994], [8.511, 3.329, 9.312], [1.629, 8.667, 6.13], [8.87, 5.671, 11.117], [1.012, 0.689, 19.339], [1.842, 8.771, 9.353], [6.683, 10.134, 11.93], [1.655, 8.47, 7.756], [7.398, 9.168, 8.219], [3.891, 7.136, 11.152], [8.034, 10.41, 11.103], [3.601, 3.862, 11.993], [3.836, 0.393, 5.988], [2.869, 3.189, 7.218], [3.104, 6.554, 12.437], [0.127, 3.354, 7.522], [2.665, 5.002, 12.657], [7.943, 5.652, 5.939], [7.91, 9.407, 5.119], [0.522, 8.516, 10.286], [6.96, 10.434, 7.299], [2.958, 7.786, 10.004], [5.672, 6.67, 7.583], [6.789, 10.482, 5.678], [5.194, 10.15, 5.438], [2.339, 10.326, 9.477], [5.067, 8.141, 11.557], [5.534, 3.272, 6.344], [10.239, 8.394, 11.712], [0.074, 8.82, 5.642], [6.182, 8.06, 8.278], [6.534, 6.389, 6.251], [7.602, 4.289, 5.067], [2.514, 9.981, 5.736], [3.943, 3.288, 5.989], [4.896, 10.26, 9.987], [9.007, 8.393, 5.845], [5.184, 9.73, 11.494], [3.984, 0.674, 7.593], [2.973, 6.073, 6.157], [8.116, 2.613, 6.97], [3.692, 1.853, 5.234], [0.126, 2.851, 10.692], [1.831, 4.322, 9.28], [9.042, 3.619, 7.818], [3.614, 4.779, 5.335], [7.008, 1.477, 5.034], [4.655, 5.864, 10.599], [8.846, 6.849, 5.292], [1.253, 4.878, 11.89], [8.69, 4.174, 11.813], [8.65, 8.45, 7.443], [5.913, 5.393, 8.551], [3.743, 0.623, 9.212], [8.349, 1.494, 11.175], [8.999, 2.906, 10.797], [4.594, 2.874, 11.185], [6.026, 5.208, 10.121], [9.411, 6.995, 11.895], [5.874, 3.66, 10.55], [7.038, 2.917, 5.804], [7.863, 9.76, 9.633], [1.665, 5.462, 6.908], [4.173, 10.234, 12.669], [0.4, 5.992, 24.96], [4.69, 9.953, 17.338], [10.418, 6.226, 19.497], [8.04, 7.733, 22.951], [5.319, 0.738, 23.146], [1.485, 2.519, 21.098], [8.084, 2.481, 24.906], [3.937, 9.606, 21.288], [0.394, 2.492, 24.965], [8.958, 0.858, 17.017], [2.593, 7.737, 20.838], [9.062, 4.125, 17.131], [5.018, 9.639, 19.488], [0.392, 9.494, 24.966], [6.792, 4.232, 24.533], [7.738, 7.723, 20.862], [9.143, 9.623, 21.362], [0.873, 4.319, 19.434], [7.829, 9.735, 16.518], [3.853, 5.966, 21.251], [8.04, 4.23, 22.947], [8.084, 9.478, 24.911], [5.319, 4.238, 23.143], [1.542, 7.743, 24.537], [0.069, 0.74, 23.149], [2.47, 0.745, 20.899], [2.79, 7.749, 22.95], [2.18, 5.794, 17.136], [7.124, 4.696, 16.603], [8.04, 0.729, 22.953], [5.319, 7.741, 23.145], [6.658, 6.114, 20.493], [10.467, 2.535, 19.642], [0.067, 7.742, 23.15], [4.204, 2.488, 23.432], [6.79, 7.733, 24.536], [6.356, 8.362, 18.362], [5.743, 10.32, 14.944], [1.54, 0.742, 24.54], [8.089, 5.977, 24.906], [9.455, 2.487, 23.434], [4.077, 2.355, 21.32], [5.643, 2.486, 24.96], [2.835, 9.494, 24.91], [3.355, 1.304, 14.748], [9.179, 2.322, 21.249], [2.454, 4.383, 20.844], [10.436, 9.478, 19.819], [7.643, 4.316, 20.769], [6.223, 0.934, 19.381], [3.861, 7.986, 19.312], [7.729, 0.747, 20.823], [2.791, 4.24, 22.947], [2.84, 5.993, 24.901], [2.838, 2.496, 24.908], [9.457, 5.986, 23.434], [3.749, 0.891, 19.312], [0.157, 4.338, 15.793], [1.373, 6.109, 21.052], [9.453, 9.489, 23.437], [6.789, 0.733, 24.537], [6.62, 9.415, 20.836], [5.647, 5.986, 24.957], [4.207, 5.989, 23.428], [1.393, 9.49, 21.221], [0.069, 4.237, 23.149], [8.776, 3.82, 19.2], [5.827, 7.617, 15.762], [1.545, 4.24, 24.535], [4.203, 9.49, 23.436], [5.642, 9.486, 24.964], [2.79, 0.747, 22.953], [1.941, 4.502, 16.014], [10.288, 0.116, 15.591], [0.513, 9.061, 14.865], [1.101, 7.894, 19.272], [6.193, 3.931, 19.274], [5.85, 3.411, 16.294], [10.194, 2.387, 17.59], [5.116, 2.519, 19.711], [4.971, 6.059, 18.649], [2.102, 9.022, 15.548], [6.147, 9.046, 16.647], [6.578, 2.522, 21.147], [8.94, 0.469, 19.079], [0.692, 8.656, 13.017], [9.082, 7.918, 19.448], [9.129, 5.911, 21.197], [5.806, 2.524, 14.698], [2.355, 2.996, 16.799], [2.487, 4.755, 14.23], [2.599, 0.67, 17.076], [5.242, 1.927, 12.309], [4.843, 0.983, 13.944], [9.63, 5.85, 17.758], [3.704, 3.766, 19.339], [4.492, 4.493, 16.08], [5.154, 2.377, 17.594], [10.15, 7.762, 15.539], [7.785, 2.301, 16.535]]}, "structure_after_r2SCAN": {"cell_angstrom": [10.5, 10.5, 30.0], "elements": "O O Si O O Si O O O O Si Si O Si O O Si Si Si O Si O O O Si Si O O O O Si Si O O O O Si O O O O O Si O Si Si O Si O O O O Si O O O O O O O O Si O Si Si Si O O Si O O O O O Hf O O O O O O Hf Hf Hf Hf O Hf Hf O O O O O O O Hf O Hf O O O O O O Hf O Hf Hf O O Hf O Hf O O O O O Hf Hf Hf O O Hf O O O Hf O O O Hf Hf O O Hf O O O O Hf Hf O O W O W O O W O W Pb O W O O O O O O O O Pb O W O O O O O O", "tags": "1001110011011110011100101001010001101000000101000011000101100111111101012112212121111221111122222121122112221122212211111111222211122122121122221111111111111111111111111111", "positions_angstrom": [[10.05, 5.373, 10.023], [4.109, 6.675, 7.163], [1.584, 4.051, 7.686], [9.211, 9.622, 11.85], [7.354, 5.954, 10.611], [0.751, 4.337, 10.469], [2.352, 7.379, 5.41], [8.678, 5.124, 7.303], [3.798, 2.037, 9.968], [8.516, 3.319, 9.31], [1.629, 8.667, 6.13], [8.858, 5.65, 11.121], [0.995, 0.546, 19.271], [1.825, 8.763, 9.355], [6.66, 10.122, 11.917], [1.655, 8.47, 7.756], [7.398, 9.168, 8.219], [3.878, 7.112, 11.153], [8.026, 10.395, 11.108], [3.591, 3.832, 11.951], [3.836, 0.393, 5.988], [2.869, 3.189, 7.218], [3.126, 6.515, 12.453], [0.127, 3.354, 7.522], [2.679, 4.963, 12.649], [7.943, 5.652, 5.939], [7.91, 9.407, 5.119], [0.481, 8.519, 10.252], [6.96, 10.434, 7.299], [2.918, 7.768, 10.029], [5.672, 6.67, 7.583], [6.789, 10.482, 5.678], [5.194, 10.15, 5.438], [2.334, 10.31, 9.482], [5.073, 8.108, 11.527], [5.534, 3.272, 6.344], [10.225, 8.379, 11.689], [0.074, 8.82, 5.642], [6.182, 8.06, 8.278], [6.534, 6.389, 6.251], [7.602, 4.289, 5.067], [2.514, 9.981, 5.736], [3.943, 3.288, 5.989], [4.906, 10.223, 9.937], [9.007, 8.393, 5.845], [5.173, 9.696, 11.446], [3.984, 0.674, 7.593], [2.973, 6.073, 6.157], [8.116, 2.613, 6.97], [3.692, 1.853, 5.234], [0.127, 2.84, 10.691], [1.825, 4.322, 9.279], [9.042, 3.619, 7.818], [3.614, 4.779, 5.335], [7.008, 1.477, 5.034], [4.629, 5.847, 10.57], [8.846, 6.849, 5.292], [1.256, 4.865, 11.894], [8.691, 4.153, 11.817], [8.65, 8.45, 7.443], [5.913, 5.393, 8.551], [3.739, 0.598, 9.203], [8.351, 1.476, 11.168], [9.001, 2.89, 10.796], [4.591, 2.847, 11.155], [6.008, 5.193, 10.118], [9.397, 6.983, 11.88], [5.867, 3.642, 10.528], [7.038, 2.917, 5.804], [7.868, 9.747, 9.635], [1.665, 5.462, 6.908], [4.117, 10.205, 12.573], [0.359, 5.859, 24.885], [4.675, 9.826, 17.267], [10.401, 6.091, 19.434], [8.0, 7.6, 22.876], [5.279, 0.605, 23.071], [1.471, 2.382, 21.023], [8.044, 2.348, 24.831], [3.909, 9.481, 21.201], [0.354, 2.359, 24.89], [8.969, 0.717, 16.963], [2.572, 7.601, 20.758], [9.12, 4.003, 17.05], [5.0, 9.503, 19.4], [0.352, 9.362, 24.891], [6.752, 4.099, 24.458], [7.714, 7.582, 20.792], [9.115, 9.49, 21.285], [0.878, 4.183, 19.362], [7.797, 9.646, 16.39], [3.824, 5.839, 21.172], [8.0, 4.097, 22.873], [8.044, 9.345, 24.836], [5.279, 4.104, 23.068], [1.502, 7.61, 24.462], [0.029, 0.607, 23.074], [2.449, 0.602, 20.823], [2.749, 7.616, 22.875], [2.334, 5.637, 17.158], [7.184, 4.566, 16.513], [7.999, 0.596, 22.878], [5.279, 7.608, 23.07], [6.642, 5.977, 20.426], [10.462, 2.407, 19.58], [0.027, 7.609, 23.075], [4.164, 2.355, 23.357], [6.75, 7.6, 24.461], [6.36, 8.248, 18.266], [5.661, 10.188, 14.865], [1.5, 0.609, 24.465], [8.049, 5.844, 24.831], [9.415, 2.354, 23.36], [4.064, 2.219, 21.239], [5.603, 2.353, 24.885], [2.795, 9.361, 24.836], [3.329, 1.249, 14.672], [9.149, 2.191, 21.168], [2.44, 4.248, 20.769], [10.422, 9.333, 19.754], [7.639, 4.189, 20.692], [6.212, 0.803, 19.317], [3.856, 7.85, 19.234], [7.71, 0.603, 20.751], [2.75, 4.108, 22.872], [2.8, 5.86, 24.826], [2.797, 2.363, 24.834], [9.417, 5.854, 23.359], [3.734, 0.771, 19.228], [0.29, 4.217, 15.788], [1.35, 5.976, 20.982], [9.413, 9.356, 23.362], [6.748, 0.6, 24.462], [6.594, 9.27, 20.748], [5.606, 5.853, 24.882], [4.167, 5.856, 23.354], [1.361, 9.35, 21.159], [0.029, 4.104, 23.074], [8.795, 3.713, 19.124], [5.82, 7.501, 15.652], [1.504, 4.107, 24.46], [4.162, 9.357, 23.361], [5.602, 9.353, 24.889], [2.75, 0.614, 22.879], [2.074, 4.362, 16.015], [10.366, -0.1, 15.63], [0.594, 8.886, 14.839], [1.092, 7.758, 19.197], [6.202, 3.804, 19.188], [5.921, 3.268, 16.233], [10.212, 2.243, 17.525], [5.121, 2.4, 19.645], [4.913, 5.907, 18.532], [2.201, 8.837, 15.478], [6.13, 8.92, 16.555], [6.547, 2.4, 21.081], [8.913, 0.325, 19.005], [0.715, 8.611, 12.966], [9.071, 7.769, 19.388], [9.104, 5.773, 21.136], [5.862, 2.379, 14.634], [2.447, 2.844, 16.803], [2.546, 4.668, 14.215], [2.584, 0.534, 17.019], [5.232, 1.89, 12.268], [4.817, 0.903, 13.88], [9.672, 5.724, 17.672], [3.719, 3.657, 19.276], [4.543, 4.334, 16.003], [5.203, 2.243, 17.526], [10.27, 7.539, 15.467], [7.819, 2.166, 16.464]]}, "run_times": ["melt and quench of 2 cells with the learned potential PET-MAD, 64 runs (172 atoms): 2,232 to 5,396 s each on 4 vCPUs (AMD EPYC, Intel Xeon).", "r²SCAN relaxation, 128 runs (172 atoms): 120 to 1,000 s each on 16 vCPUs (AMD EPYC, Intel Xeon).", "HSE06 single point, 4 runs (172 atoms): 479 to 562 s each on 16 vCPUs (AMD EPYC)."]}